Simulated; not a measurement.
{"formula": "PbTiO3", "space_group": "P4mm", "property": "a dopant's or impurity's charge states, levels and formation energy", "of": {"defect": "Zn on Pb's site"}, "series": ["Guests on Pb's site in PbTiO3 (P4mm)", "Zn on Pb's site in different crystals"], "results": {"r²SCAN": {"method": {"name": "r²SCAN supercell at one k-point, searched from several starting structures in PBEsol, corrected for its size, and set against HSE06's band edges, with the energies of the states that are stable or nearly so from a larger supercell of 115 atoms", "program": "VASP 6.6.1 for the supercells and the alignment of the band edges, and our DFT code for the host's permittivities, gap in HSE06 and competing phases, with our own scripts for the search, the relaxations and the size correction", "known_error": "As it's run here, against 16 measured levels of s and p elements on a site (12 in Si or Ge), this method was 0.09 eV off on average, or 7% of the gap (34% at worst), where guessing mid-gap is 31% off. That passed our mark. It gave no value for 2 more. The tests of the method as it's run here weren't blind: the calculation, and our rules for which values count, were refined after results on those cases had been seen, though nothing was fitted to them. Localised holes have come out as much as 0.8 eV too deep, which for Zn in Ga₂O₃ was 108% of the measured depth. Formation energies were checked only for 8 interstitial 3d metals in Si, and were 0.43 eV (16%) from measured ones on average, and mostly too low.", "formation_energies": "They are VASP's, all lowered by 0.09 eV, which is our DFT code's difference from it on single points at a charge of 0, each with its own elements. That is because VASP's PAW files here are lighter."}, "values": {"host_band_gap_in_HSE06_eV": 3.06, "stable_charges": [1, 0], "transition_levels": [{"charges": "+1/0", "rests_on": "the carrier's orbital in the distorted cell without it, which avoids self-interaction", "above_valence_band_eV": 0.14, "below_conduction_band_eV": 2.92}], "formation_energy_with_fermi_level_at_valence_band_top_eV": {"+1": 1.07, "0": 1.21, "-2": 7.45}, "formation_energy_with_fermi_level_in_mid_gap_eV": 1.21, "growth_for_these_energies": {"favours_the_defect": "most", "chemical_potentials_from_elements_at_0_K_eV": {"Zn": -2.18, "Pb": -1.57}, "in_equilibrium_with": ["solid ZnO from the Materials Project", "solid Zn₂Ti₃O₈ from the Materials Project"]}, "unpaired_electrons": {"+1": 1, "0": 0}}, "bader_charges": {"method": "Bader's partition of r²SCAN's density in our DFT code, on VASP's structures and spins, in units of e. They are usually much smaller than formal charges.", "by_the_cell's_charge": {"0": {"guest": 1.34, "atom_that_it_replaces": 1.43, "nearest_neighbours": [{"element": "O", "count": 4, "mean_charge": -1.29, "in_the_perfect_crystal": -1.27}]}}}, "second_code": {"method": "Our DFT code repeated the stable states in r²SCAN as single points on VASP's structures and spins, with its own PAW files and its own energies of the elements. It then searched each for a lower electronic state, with the spin free and the atoms held. The structures, the band edges, any change in a larger supercell and any hydrogen-like estimate are taken from the first calculation, so those aren't checked. For a localised carrier only the closed shell at its structure was repeated, since its energy is taken from that.", "levels_above_valence_band": {"(+1/0)": {"VASP_eV": 0.14, "dft_eV": 0.15, "difference_as_percent_of_the_gap": 0.3}}, "formation_energy_from_the_elements_in_mid_gap": {"VASP_eV": 0.68, "dft_eV": 0.6, "difference_as_percent": -12.9}, "search_by_charge": {"0": "It found no state more than 0.05 eV lower."}}}, "HSE06": {"method": {"name": "HSE06 supercell at one k-point, with the atoms relaxed from where r²SCAN left them after a search in PBEsol, and corrected for its size, with r²SCAN's changes of energy in a larger supercell of 115 atoms", "program": "Our DFT code, after the semilocal runs in VASP 6.6.1, with our own scripts for the search, the relaxations and the size correction", "known_error": "As it's run here, against 18 measured levels of s and p elements on a site (13 in Si or Ge), this method was 0.08 eV off on average, or 9% of the gap (36% at worst), and mostly too high, where guessing mid-gap is 32% off. That passed our mark. The tests of the method as it's run here weren't blind: the calculation, and our rules for which values count, were refined after results on those cases had been seen, though nothing was fitted to them. It usually binds a localised hole less deeply than the study in r²SCAN does."}, "values": {"host_band_gap_eV": 3.12, "stable_charges": [0], "transition_levels": []}}, "DD-RSH-CAM": {"method": {"name": "DD-RSH-CAM supercell at one k-point, with the atoms relaxed from where r²SCAN left them after a search in PBEsol, and corrected for its size, with r²SCAN's changes of energy in a larger supercell of 115 atoms", "program": "Our DFT code, after the semilocal runs in VASP 6.6.1, with our own scripts for the search, the relaxations and the size correction", "known_error": "As it's run here, against 16 measured levels of s and p elements on a site (13 in Si or Ge), this method was 0.10 eV off on average, or 10% of the gap (42% at worst), and mostly too high, where guessing mid-gap is 31% off. That passed our mark. It gave no value for 2 more. The tests of the method as it's run here weren't blind: the calculation, and our rules for which values count, were refined after results on those cases had been seen, though nothing was fitted to them. Localised holes have come out over 1 eV too deep, which for Li in MgO is over 150% of the measured depth."}, "values": {"host_band_gap_eV": 3.86, "stable_charges": null, "transition_levels": [{"charges": "0/-2", "above_valence_band_eV": null, "below_conduction_band_eV": null}]}}}, "agreement": "The functionals r²SCAN and HSE06 disagree on whether this defect can turn positive (a donor level): in r²SCAN it is stable at a charge of +1 and 0; in HSE06 at 0. A level counts here however deep it is, and needn't dope the crystal. The defect has no settled list of charges in DD-RSH-CAM. No level has a value in two of them. Levels that aren't settled in DD-RSH-CAM are left out of this comparison, and may differ more. These results aren't independent: the hybrids start from r²SCAN's structures and spins, or from each other's, and try no other charge, and r²SCAN takes HSE06's band edges.", "formation_energy_from_the_elements_in_mid_gap": {"about": "The guest comes from its element at 0 K, and any atom that it replaces returns to its own, so no compound limits their chemical potentials. The Fermi level is in the middle of HSE06's gap, and each method has its own lowest charge there. The elements have r²SCAN's structures and magnetic orders in each method, but for weak moments and moves worth under 0.05 eV, and any change that r²SCAN found in a larger supercell is added in each. Unless it's noted otherwise, the r²SCAN and rev-vdW-DF2 values are VASP's, shifted by our DFT code's difference from it on single points in r²SCAN. The HSE06 value comes from the same code and supercells as its levels, with no dispersion forces. The rev-vdW-DF2 value comes from single points in VASP on r²SCAN's structures and spins, at each charge within 0.5 eV of the lowest in r²SCAN. HSE06's and rev-vdW-DF2's formation energies haven't been checked against measurements.", "r²SCAN": {"program": "VASP, shifted towards our DFT code", "charge": 0, "energy_eV": 0.6}, "HSE06": {"program": "our DFT code", "charge": 0, "energy_eV": 0.18, "by_charge_with_fermi_level_at_valence_band_top_eV": {"0": 0.18}}, "rev-vdW-DF2": {"program": "VASP, shifted towards our DFT code", "charge": 0, "energy_eV": 0.77}, "agreement": {"on_the_sign": "they agree", "spread_eV": 0.59, "spread_as_percent_of_the_mean_size": 114}}, "explaining_quantities": {"about": "These are for the first supercell, and the charges that came out stable, except those whose energy is only an estimate. Each functional relaxes from the last one's structure, and stops once it's predicted to gain under 8 meV more (16 in r²SCAN, after its first step), so distances may be a few hundredths of an Å off its own minimum, or still the last one's. One k-point can split bonds that should be equal, by as much as 6% for a soft centre in a narrow gap, and so a splitting of that size doesn't show a real distortion. A guest's move off its site may be false too. Orbitals are Kohn–Sham ones at the supercell's one k-point, which misses the band edges, and count from that functional's own valence-band top with no correction for the cell's charge, so they aren't transition levels. The nearest atoms needn't all be bonded.", "host_band_edges_on_r²SCAN's_structure_with_the_mean_potentials_aligned": {"r²SCAN": {"valence_band_top_eV": 0.0, "conduction_band_bottom_eV": 2.14}, "HSE06": {"valence_band_top_eV": -0.37, "conduction_band_bottom_eV": 2.69}}, "host_static_permittivity_in_r²SCAN_principal_values": [16.8, 52.2, 52.2], "r²SCAN": {"moments_and_shares": "within VASP's atomic spheres", "nearest_atoms_of_the_replaced_atom_Å": {"O": [2.49, 2.48, 2.49, 2.49, 2.8, 2.8, 2.81, 2.81]}, "by_charge": {"+1": {"nearest_atoms_Å": {"O": [1.89, 1.89, 1.89, 1.9], "Ti": [2.93, 2.94, 2.93, 2.94]}, "guest_off_its_site_Å": 1.21, "largest_move_of_a_host_atom_Å": 0.11, "percent_of_the_trapped_carrier_on_the_guest": 32}, "0": {"nearest_atoms_Å": {"O": [2.0, 2.01, 2.01, 2.01], "Ti": [2.98, 2.98, 2.98, 2.98]}, "guest_off_its_site_Å": 0.94, "largest_move_of_a_host_atom_Å": 0.07, "the_cell's_moment_μB": 0, "highest_filled_orbital": {"eV": -0.47, "percent_on_the_guest": 10}, "lowest_empty_orbital": {"eV": 2.12, "percent_on_the_guest": 0}}}}, "HSE06": {"moments_and_shares": "Hirshfeld's and Voronoi's, in our DFT code", "nearest_atoms_of_the_replaced_atom_Å": {"O": [2.46, 2.46, 2.46, 2.46, 2.82, 2.82, 2.82, 2.82]}, "by_charge": {"0": {"nearest_atoms_Å": {"O": [2.0, 2.0, 2.0, 2.0], "Ti": [2.97, 2.97, 2.97, 2.97]}, "guest_off_its_site_Å": 0.94, "largest_move_of_a_host_atom_Å": 0.08, "the_cell's_moment_μB": 0, "highest_filled_orbital": {"eV": -0.57, "percent_on_the_guest": 0}, "lowest_empty_orbital": {"eV": 3.13, "percent_on_the_guest": 0}}}}, "DD-RSH-CAM": {"moments_and_shares": "Hirshfeld's and Voronoi's, in our DFT code", "nearest_atoms_of_the_replaced_atom_Å": {"O": [2.45, 2.45, 2.45, 2.45, 2.83, 2.83, 2.83, 2.83]}, "by_charge": {"0": {"is_settled": false, "nearest_atoms_Å": {"O": [2.0, 2.0, 2.0, 2.0], "Ti": [2.96, 2.97, 2.97, 2.97]}, "guest_off_its_site_Å": 0.93, "largest_move_of_a_host_atom_Å": 0.08, "the_cell's_moment_μB": 0, "highest_filled_orbital": {"eV": -0.57, "percent_on_the_guest": 0}, "lowest_empty_orbital": {"eV": 3.88, "percent_on_the_guest": 0}}, "-2": {"is_settled": false, "nearest_atoms_Å": {"O": [2.78, 2.79, 2.8, 2.82, 2.94, 2.94, 2.94, 2.94, 3.31, 3.31, 3.31, 3.32]}, "guest_off_its_site_Å": 0.27, "largest_move_of_a_host_atom_Å": 0.19, "the_cell's_moment_μB": 0, "highest_filled_orbital": {"eV": 2.2, "percent_on_the_guest": 58}, "lowest_empty_orbital": {"eV": 3.86, "percent_on_the_guest": 0}}}}}, "structure": {"host": {"relaxed_in": "r²SCAN", "relaxed_by": "our DFT code", "cell": {"a": 3.842, "c": 4.483}, "sites": [["Pb", "1a", 0, 0, 0], ["Ti", "1b", 0.5, 0.5, 0.4515], ["O", "1b", 0.5, 0.5, 0.8398], ["O", "2c", 0.5, 0, 0.3487]], "starting_structure": "a measured one from the Crystallography Open Database"}, "defect_in_r²SCAN": {"supercell_vectors_Å": [[7.685, -3.842, 4.483], [3.842, 7.685, -4.483], [-3.842, 7.685, 4.483]], "the_16_nearest_atoms_from_the_guest_by_charge_Å": {"+1": [["O", 1.86, 0.0, 0.35], ["O", -1.86, 0.0, 0.35], ["O", 0.0, 1.86, 0.35], ["O", 0.0, -1.86, 0.35], ["Ti", 1.99, 1.99, 0.8], ["Ti", 2.01, -1.98, 0.81], ["Ti", -1.99, -1.99, 0.82], ["Ti", -1.99, 2.0, 0.82], ["O", -1.96, -1.96, -1.87], ["O", -1.95, 1.98, -1.86], ["O", 1.98, -1.96, -1.85], ["Pb", 0.02, 0.02, 3.35], ["O", 1.98, 1.97, -1.86], ["O", 1.96, 1.95, 2.56], ["O", 1.97, -1.95, 2.57], ["O", -1.95, 1.97, 2.58]], "0": [["O", 0.0, 1.9, 0.64], ["O", -1.9, 0.0, 0.64], ["O", 0.0, -1.9, 0.64], ["O", 1.91, 0.0, 0.63], ["Ti", 1.96, 1.96, 1.08], ["Ti", -1.95, -1.96, 1.1], ["Ti", -1.96, 1.96, 1.1], ["Ti", 1.97, -1.96, 1.1], ["O", -1.93, 1.95, -1.6], ["O", -1.93, -1.94, -1.6], ["O", 1.95, 1.94, -1.59], ["O", 1.95, -1.94, -1.6], ["Pb", 0.01, 0.01, 3.58], ["Pb", -3.77, -0.01, -0.96], ["Pb", -0.01, -3.79, -0.95], ["Pb", -0.02, 3.79, -0.96]]}}}, "notes": {"on all the methods": ["Charges from +2 to −2 were calculated, in a supercell of 60 atoms whose images lie 9.7 Å apart. There, at one mean-value k-point, away from Γ, VASP relaxed 46 defect structures with PBEsol, and then, with r²SCAN, the best at each charge that the defect held. A relaxation stops, often at its first step in the second functional, once it is predicted to gain under 4 meV more in the first or 8 meV in the second (16 after its first step), and that gain is counted. One that runs out of steps may have up to 50 meV left. The size correction (after Kumagai and Oba) uses a static permittivity of 17 to 52 by axis. Of the structures in PBEsol, 24 began from random distortions, at charges of 0 and −2, and six of these came to no usable end. Where PBEsol left other forms near the best there, the lowest few were relaxed in r²SCAN too. Last, four in PBEsol began from the best structure of a nearby charge. That stage found no clearly lower state that is counted.", "An electron that might trap itself beside it wasn't sought.", "Only the nearest neighbours are listed, so longer bonds may be left out.", "Every value leaves out spin–orbit coupling, which in r²SCAN narrows the host's gap by 0.02 eV (1%).", "The host was relaxed with its symmetry kept. On a coarser k-mesh that both codes took, VASP's gap with the supercell's PAW files differs from our DFT code's in HSE06 by −0.065 eV (−2.1%), and in DD-RSH-CAM by −0.062 eV (−1.7%). The conduction-band bottom is set by our DFT code's gap, so depths below it from VASP's cells would change by as much against VASP's own.", "DD-RSH-CAM's share of exact exchange comes from the electronic permittivity in r²SCAN, and wasn't made self-consistent. Fitted to the screening in the random-phase approximation on r²SCAN's bands, its inverse range is 1.40 Å⁻¹.", "The search can still miss a lower structure. In 91 settled defects of a random sample, twelve further random starting structures at each charge that they held lowered the least energy at some Fermi level by over 0.1 eV in 11, in r²SCAN's first supercell. The median of those falls was 0.4 eV (17% of the gap), and the largest 1.9 eV. Counting unstable charges too, 27 of 424 states fell by over 0.1 eV. This record's values include no such further random structures.", "To scale any error here, 0.1 eV is 3.3% of this crystal's gap in HSE06. The tests and other runs of ours that the methods' notes cite mostly used earlier builds of the programs."], "on r²SCAN": ["Aligned by the mean electrostatic potential, HSE06's valence-band top lies 0.37 eV below r²SCAN's, and its conduction-band bottom 0.55 eV above r²SCAN's, whose gap is 2.14 eV with the supercell's settings. Unless it is said below, a deep level stays put while those edges move, so its depth changes by that edge's shift.", "With r²SCAN, VASP also relaxed the states that are stable or nearly so in a larger supercell, of 115 atoms whose images lie 12.2 Å apart, and corrected them likewise. That changed their energies by −0.03 eV at +1 with the hole trapped, −0.03 eV at 0 and 0.00 eV at −2. The results include those changes, while the structures are the first cell's. Any other charge takes the change of the nearest one that was repeated without a trapped carrier. Counting from the valence-band top, the first cell alone gave (+1/0) at 0.14 eV.", "At the level (+1/0) the hole is localised on and around one Zn (one with 4 O neighbours). Its energy is taken from the orbital that it empties, in the distorted cell with that orbital filled, since r²SCAN would spread it out, and moves with the valence-band top from r²SCAN to HSE06. No negative state was found to be stable in the gap (though the crossing (0/−2) lies only 0.07 eV inside the conduction band).", "At a charge of 0, it has 4 O at 2.01 Å, where Pb had 8 O at 2.48 to 2.81 Å (of which 4 O are now 3.18 Å away), and lies 0.9 Å off the site. At a charge of +1 the defect has the localised hole. 32% of its orbital is on one Zn, with 54% in all on four O nearby. The Zn's 4 bonds to O, of 2.01 Å, shorten by 0.11 Å. The Zn moves 0.28 Å relative to those neighbours.", "At a charge of −2 it or the atoms near it can rearrange, but the best such structure that was found misses being stable by 0.13 eV where it comes nearest: it has 12 O at 2.80 to 3.28 Å, where Pb had 8 O at 2.48 to 2.81 Å, and lies 0.3 Å off the site.", "These further numbers aren't settled. The distortion that traps the hole costs 0.81 eV, so that its light would peak at 2.11 eV.", "With the Fermi level at the valence-band top, the formation energy is 2.32 eV at a charge of +2. By these runs that charge is never stable, and in a larger cell the defect may not keep it.", "O₂ is taken as no richer than at 1000 K and 1 bar, and all else is at 0 K.", "At a charge of +1 the hole is no deeper than so loose a carrier can come out too deep, so it may not be localised at all. In GaN, two holes that spread as far over their neighbours as this one still came out about 0.2 eV too deep, or 6% of its gap, in the larger supercell. In such a compound of Pb and Ti, HSE06's gap may be too wide as well as too narrow, and the levels' depths err with it. The edges' error also passes into the formation energies of charged states, and of those with a shallow or localised carrier.", "The chemical potentials rest on energies at 0 K in r²SCAN, by our DFT code, of the elements, the host and any competing phases, each relaxed within its symmetry and searched for lower magnetic states in small cells. Those phases were picked from lists of known and predicted crystals by earlier calculations and learned potentials' estimates, so one may have been missed. Unmeasured cells that seem to be only the host with a little of the guest weren't counted.", "The formation energy depends only on the difference between the two chemical potentials, and other pairs may give the same.", "The potentials depend on a compound of which our lists have no measured structure. If it isn't really so stable, the defect would usually cost less."], "on HSE06": ["Our DFT code then relaxed the perfect cell and five of the defect's structures in HSE06, on the same lattice. The perfect cell's atoms moved by up to 0.04 Å, which gained 0.22 eV, and the defect's structures were given the same moves beforehand. The valence-band top and the gap of 3.12 eV are HSE06's by our DFT code for the crystal's own cell, whose atoms were relaxed likewise, but on a k-mesh and with its symmetry kept. That widened the gap by 0.06 eV.", "At each structure's end our DFT code searched for a lower electronic state, with the net spin free. The atoms were held in that search, so it can miss a state that is lower only once they have moved. For the states that count it found none more than 0.03 eV lower.", "With r²SCAN, VASP also relaxed the states that are stable or nearly so in a larger supercell, of 115 atoms whose images lie 12.2 Å apart, and corrected them likewise. That changed their energies by −0.03 eV at +1, −0.03 eV at 0 and 0.00 eV at −2. HSE06 wasn't run in that cell, and its energies at those charges are given the same changes. Any other charge takes the change of the nearest one that was repeated without a trapped carrier. Where its own hole is spread and not trapped, that state takes the change of the one without it.", "The defect is neutral at every Fermi level, with no level found in the gap. No positive state was found to be stable in the gap. No negative state was found to be stable in the gap (though the crossing (0/−2) lies only 0.15 eV inside the conduction band).", "Counting from the valence-band top, the study from r²SCAN's energies, in HSE06's gap of 3.06 eV on r²SCAN's structure, has (+1/0) at 0.14 eV. That study's energy at a charge of +1 isn't plain r²SCAN's, whose self-interaction tends to spread a carrier. The trapped hole's energy is taken from its orbital, as calculated in the same structure without that carrier.", "At a charge of 0, it has 4 O at 2.00 Å, where Pb had 8 O at 2.45 to 2.83 Å (of which 4 O are now 3.22 Å away), and lies 0.9 Å off the site.", "At a charge of −2 it can rearrange, but the best such structure that was found misses being stable by 0.30 eV where it comes nearest: it has 12 O at 2.79 to 3.31 Å, where Pb had 8 O at 2.45 to 2.83 Å, and lies 0.3 Å off the site.", "The defect's own relaxation in HSE06 gained 0.06 eV at +2, 0.03 eV at +1, 0.01 eV at 0 and 0.01 eV at −2.", "In such a compound of Pb and Ti, HSE06's gap may be too wide as well as too narrow, and the levels' depths err with it."], "on DD-RSH-CAM": ["Our DFT code then relaxed the perfect cell and five of the defect's structures in DD-RSH-CAM, on the same lattice. The perfect cell's atoms moved by up to 0.05 Å, which gained 0.43 eV, and the defect's structures were given the same moves beforehand. The valence-band top and the gap of 3.86 eV are DD-RSH-CAM's by our DFT code for the crystal's own cell, whose atoms were relaxed likewise, but on a k-mesh and with its symmetry kept. That widened the gap by 0.10 eV. DD-RSH-CAM's share of exact exchange falls from 100% at short range to 17% at long range, which is the inverse of the crystal's electronic permittivity, and is half way between at 0.3 Å. Where a band edge is made of d levels whose shell isn't full, DD-RSH-CAM's gap can be far too wide: by 1 to 3 eV in the monoxides from MnO to NiO (Liu et al., 2020, J. Phys.: Condens. Matter 32, 015502). In our tests it is 0.7 eV too wide in TiO₂, whose shell is empty, and in LiCoO₂, whose cobalt has no moment, it is 6.5 eV where HSE06 gives 4.2.", "At each structure's end our DFT code searched for a lower electronic state, with the net spin free. The atoms were held in that search, so it can miss a state that is lower only once they have moved. For the states that count it found none more than 0.03 eV lower.", "With r²SCAN, VASP also relaxed the states that are stable or nearly so in a larger supercell, of 115 atoms whose images lie 12.2 Å apart, and corrected them likewise. That changed their energies by −0.03 eV at +1, −0.03 eV at 0 and 0.00 eV at −2. DD-RSH-CAM wasn't run in that cell, and its energies at those charges are given the same changes. Any other charge takes the change of the nearest one that was repeated without a trapped carrier. Where its own hole is spread and not trapped, that state takes the change of the one without it.", "As the Fermi level rises through the gap, the defect's charge seems to go from 0 to −2. (0/−2) isn't settled: at a charge of −1, its hole might trap itself in so polar a crystal, and no distortion that would trap it was calculated. Whatever that state's energy, the charges 0 and −2 cross 3.65 eV above the valence-band top and 0.21 eV below the conduction-band bottom. The charge of 0 may not be stable at all, since the state at a charge of −1 may lie lower. No positive state was found to be stable in the gap (though the crossing (+2/0) lies only 0.19 eV inside the valence band).", "Counting from the valence-band top, the study from r²SCAN's energies, in HSE06's gap of 3.1 eV, has (+1/0) at 0.14 eV. That puts (+1/0) 2.92 eV below HSE06's conduction-band bottom. That study's energy at a charge of +1 isn't plain r²SCAN's, whose self-interaction tends to spread a carrier. The trapped hole's energy is taken from its orbital, as calculated in the same structure without that carrier.", "At a charge of 0, it has 4 O at 2.00 Å, where Pb had 8 O at 2.44 to 2.84 Å (of which 4 O are now 3.22 Å away), and lies 0.9 Å off the site. At a charge of −2, it has 12 O at 2.78 to 3.32 Å, where Pb had 8 O at 2.44 to 2.84 Å, and lies 0.3 Å off the site.", "At a charge of +2 it can rearrange, but the best such structure that was found misses being stable by 0.37 eV where it comes nearest: it has 5 O at 2.00 to 2.25 Å, where Pb had 8 O at 2.44 to 2.84 Å (of which 3 O are now 2.91 to 3.58 Å away), and lies 0.7 Å off the site, and one O atom has moved 1.3 Å off its site, and two O have formed a bond of 1.44 Å.", "In DD-RSH-CAM some of the charge is in a band at a charge of +1, so that state is left out.", "The defect's own relaxation in DD-RSH-CAM gained 0.12 eV at +2, 0.01 eV at 0 and 0.01 eV at −2."]}, "run_times": ["HSE06 single point, with a search for lower states, in our DFT code (60 atoms): 646 s on 8 vCPUs (Intel Xeon).", "HSE06 relaxation, with a search for lower states, in our DFT code, 6 runs (60 atoms): 222 to 1,782 s each on 8 vCPUs (AMD EPYC, Intel Xeon).", "HSE06 band edges of the host in our DFT code (5 atoms): 8 s on 16 vCPUs (AMD EPYC).", "HSE06 relaxation of the host's own cell in our DFT code (5 atoms): 46 s on 8 vCPUs (Intel Xeon).", "HSE06 band edges of the host in our DFT code (5 atoms): 23 s on 8 vCPUs (Intel Xeon).", "DD-RSH-CAM single point, with a search for lower states, in our DFT code (60 atoms): 418 s on 8 vCPUs (AMD EPYC).", "DD-RSH-CAM relaxation, with a search for lower states, in our DFT code, 6 runs (60 atoms): 459 to 1,556 s each on 8 vCPUs (AMD EPYC, Intel Xeon).", "DD-RSH-CAM band edges of the host in our DFT code (5 atoms): 13 s on 16 vCPUs (AMD EPYC).", "DD-RSH-CAM relaxation of the host's own cell in our DFT code (5 atoms): 74 s on 8 vCPUs (Intel Xeon).", "DD-RSH-CAM band edges of the host in our DFT code (5 atoms): 29 s on 8 vCPUs (AMD EPYC).", "HSE06 single point of a reference in our DFT code, 2 runs (1 to 2 atoms): 18 to 28 s each on 8 vCPUs (AMD EPYC).", "r²SCAN single point, with a search for lower states, in our DFT code, 3 runs (60 atoms): 53 to 89 s each on 8 vCPUs (Intel Xeon).", "r²SCAN single point of a reference in our DFT code, 2 runs (1 to 2 atoms): 4 to 6 s each on 8 vCPUs (AMD EPYC)."]}